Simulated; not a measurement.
{"formula": "TlAuBr2Cl2", "space_group": "C2/c", "property": "orbital make-up of the electronic states", "method": {"name": "r²SCAN+rVV10, with Löwdin's projections of the states", "program": "our DFT code", "known_error": "In our tests on 61 crystals, our DFT code and VASP agreed within 0.05 eV on a centre and 1 point on a share nine times in ten, but another choice of orbitals often changes a share by 10 to 60% of itself, and typically moves a centre by 0.1 eV, or by 0.3 for an early metal's d and 0.7 for a metal's p."}, "notes": ["Our DFT code projects the states on free atoms' orbitals, made orthogonal by Löwdin's method, and our own script averages over energy, so counts and shares are approximate.", "A shell's centre is the mean energy of the middle 80% of its filled states, over all its element's atoms, and its marks are the means around their 10% and 90% points. Its count includes its share of the bonds, so a formally empty shell has one too.", "The shares of the highest filled and the lowest empty state are means over any states that are degenerate with them. Those within 0.3 eV can differ, since a flatter band nearby can outweigh that state.", "The rest of the states lies in shells that aren't named, such as most elements' outer s, or in no orbital, as between the atoms. Most metals' empty p shells aren't projected on, so their neighbours' counts and shares take in part of that weight.", "These states are calculated without spin–orbit coupling, which would split Au 5d, Br 4p and Tl 6p.", "The remaining notes are on the crystal's structure and ground state.", "In our tests on compounds of Rh, Ir, Pd, Pt or Au with oxygen or a halogen, the gap in r²SCAN+rVV10 was typically 30 to 50% narrower than HSE06's, which may itself be too wide."], "values": {"filled_shells": {"Tl 6s": {"electrons_per_atom": 2.0, "centre_eV": -2.81, "lower_mark_eV": -4.6, "upper_mark_eV": -0.2}, "Tl 6p": {"electrons_per_atom": 0.8, "centre_eV": null, "lower_mark_eV": null, "upper_mark_eV": -0.9}, "Au 5d": {"electrons_per_atom": 9.1, "centre_eV": -3.8, "lower_mark_eV": -5.4, "upper_mark_eV": -1.3}, "Br 4p": {"electrons_per_atom": 5.3, "centre_eV": -1.5, "lower_mark_eV": -4.4, "upper_mark_eV": -0.2}, "Cl 3p": {"electrons_per_atom": 5.3, "centre_eV": -2.06, "lower_mark_eV": -4.9, "upper_mark_eV": -0.5}}, "shares_within_0.3_eV_of_the_valence_band_top_percent": {"Br 4p": 61, "Cl 3p": 19, "Tl 6s": 12, "Au 5d": 7, "the rest": 1}, "shares_within_0.3_eV_of_the_conduction_band_bottom_percent": {"Br 4p": 39, "Au 5d": 28, "Cl 3p": 28, "Tl 6p": 1, "the rest": 3}, "shares_of_the_highest_filled_state_percent": {"Br 4p": 55, "Cl 3p": 19, "Tl 6s": 15, "Au 5d": 9, "the rest": 1}, "shares_of_the_lowest_empty_state_percent": {"Br 4p": 37, "Cl 3p": 30, "Au 5d": 28, "Tl 6p": 1, "the rest": 4}}, "structure": {"cell": {"a": 12.261, "b": 5.815, "c": 9.849, "beta": 102.13}, "sites": [["Tl", "4e", 0, 0.2214, 0.25], ["Au", "4c", 0.25, 0.25, 0], ["Br", "8f", 0.2309, 0.0746, 0.6531], ["Cl", "8f", 0.059, 0.2653, 0.931]], "relaxed_in": "r²SCAN+rVV10", "starting_structure": "a calculated one, made by putting other elements into a structure from the Materials Project or the Crystallography Open Database and relaxing it with the learned potential PET-OMat"}, "ground_state": {"method": "r²SCAN+rVV10", "program": "our DFT code", "energy_above_hull_meV_per_atom": 0, "magnetic_order": "none"}, "notes_on_the_results": {"notes": ["Part of Tl 6p lies far down, among the s bands, which pull its lower mark down to −14.7 eV, and can pull its centre too, which comes out at −4.61 eV, so neither is given as a value.", "Energies are from the valence-band top, and states are counted down to −12 eV, or −17 for Tl 6s, Tl 6p, Br 4p and Cl 3p. A shell may have gaps between its marks, so its centre is a mean and needn't be a level. Weight in a distant band can pull a mark far out, and the centre too."]}, "run_times": {"this_property": ["Our DFT code, r²SCAN+rVV10 single point with density of states (12 atoms, 75 k-points, 726-point k-mesh for the density of states): 27 s on 16 vCPUs (AMD EPYC)."]}}